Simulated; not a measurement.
{"material": "amorphous Ga₀.₈La₀.₂O₁.₅ on GaN", "family": "amorphous insulators on GaN and silicon carbide", "design": {"channel": "GaN", "host": "Ga", "guest": "La", "share": 0.2, "nitrogen": 0}, "what": "one cell of amorphous Ga₀.₈La₀.₂O₁.₅", "formula": "Ga37La9O69", "method": "Quenched from the melt with the learned potential PET-MAD, which also gave the vibrations, and relaxed with its cell in r²SCAN (our DFT code). The gap with vibrations is from one snapshot, so its difference from the gap at rest is noisy. A gap is at Γ. It passes over one filled level for every 20 anions, and up to as many empty ones that are spread over fewer than ten atoms. The optical permittivity is from r²SCAN in VASP.", "check_against_measurements": {"summary": "Barriers for holes were compared with 18 photoemission values from three groups, mostly of simple oxides on GaN. A change of insulator within one group's values was 0.63 eV off, against 1.03 eV for predicting no change, but among the metal oxides alone it was hardly better than predicting no change. Barriers for electrons failed the same check (1.6 eV off, no better than no change), and oxynitrides, the interface's own dipole and the other properties are unchecked.", "properties": {"barrier for holes": {"bar": "missed, with an error in a change of 0.63 eV, where 0.5 was allowed and predicting no change gives 1.03", "least_change_taken_as_resolved": "0.65 eV"}}, "failed": {"barrier for electrons": "an error in a change of 1.63 eV, against a bar of 0.50 and 1.60 for predicting no change"}}, "known_limit": "Against 12 measured cases on GaN and SiC, ten of this method's conduction edges were within about 0.8 eV, as often high as low. MgO's was about 3 eV too low, and that of an oxide of Al and Ti 1.5 eV too high. So a change in the barrier for electrons between insulators was no better than predicting none.", "caveats": ["By our own rule, a cell is partly crystallised if its cations' strongest Bragg peak is over half a perfect crystal's. Glassy ones have 0.15 to 0.4 of it, and some lie between.", "The hybrid's gaps of these glasses can miss those of real films by about 2 eV either way. Silica's is 9.9 eV against a measured 8.9 (Afanas'ev and Stesmans, 2000), and MgO's barriers on GaN are 2.3 eV for holes and 0.1 for electrons, against a measured 1.2 and 2.8 (Supardan and colleagues, 2019)."], "quench_ps": 14.4, "partly_crystallised": false, "density_g_cm3": 5.147, "optical_permittivity_zz": 3.493, "gap_ev": {"r2scan": 3.056, "hse06": 4.166, "dielectric_dependent_pbe0": 5.256, "dielectric_dependent_pbe0_with_vibrations": 5.059}, "cations": {"Ga": {"anions_around": 4.351, "median_bond_angstrom": 1.873}, "La": {"anions_around": 7.0, "median_bond_angstrom": 2.514}}, "largest_force_left_ev_angstrom": 0.034, "structure_from_learned_potential": {"lattice_angstrom": [[11.64, 0.0, 0.0], [0.0, 11.64, 0.0], [0.0, 0.0, 11.64]], "sites_fractional": [["Ga", 0.7825, 0.2166, 0.8751], ["O", 0.046, 0.5622, 0.7257], ["O", 0.7441, 0.7178, 0.6899], ["O", 0.5671, 0.2152, 0.1178], ["O", 0.9773, 0.2581, 0.4556], ["O", 0.1326, 0.9357, 0.5856], ["Ga", 0.0155, 0.135, 0.3441], ["Ga", 0.7228, 0.6633, 0.3127], ["O", 0.3663, 0.1228, 0.9869], ["Ga", 0.0637, 0.8574, 0.4597], ["O", 0.8622, 0.9981, 0.6643], ["O", 0.5134, 0.0047, 0.281], ["Ga", 0.1658, 0.8781, 0.9429], ["La", 0.4221, 0.6571, 0.2017], ["La", 0.7777, 0.7717, 0.053], ["O", 0.1409, 0.3157, 0.8405], ["O", 0.6407, 0.3114, 0.7362], ["La", 0.8753, 0.6093, 0.5533], ["O", 0.7909, 0.5, 0.7346], ["O", 0.5485, 0.5582, 0.7275], ["Ga", 0.0701, 0.7103, 0.7736], ["Ga", 0.875, 0.4332, 0.8466], ["O", 0.2385, 0.6051, 0.2837], ["O", 0.9656, 0.8087, 0.7157], ["Ga", 0.4565, 0.8668, 0.9608], ["Ga", 0.4974, 0.8892, 0.7019], ["O", 0.477, 0.0265, 0.792], ["O", 0.0174, 0.8734, 0.3068], ["O", 0.398, 0.7375, 0.0318], ["O", 0.7121, 0.6118, 0.9445], ["O", 0.358, 0.4531, 0.149], ["O", 0.2082, 0.5389, 0.9512], ["O", 0.1774, 0.2488, 0.0662], ["O", 0.936, 0.6488, 0.092], ["Ga", 0.9273, 0.5386, 0.2069], ["Ga", 0.6863, 0.6141, 0.7904], ["O", 0.7689, 0.187, 0.5542], ["O", 0.1621, 0.1045, 0.4303], ["O", 0.7052, 0.9642, 0.4338], ["Ga", 0.3107, 0.4237, 0.6072], ["Ga", 0.7666, 0.3432, 0.647], ["O", 0.1905, 0.3433, 0.3384], ["Ga", 0.2744, 0.8129, 0.6054], ["O", 0.5118, 0.7583, 0.3549], ["O", 0.8285, 0.4158, 0.1856], ["O", 0.251, 0.1182, 0.7159], ["Ga", 0.5431, 0.1033, 0.0094], ["Ga", 0.791, 0.8633, 0.7264], ["O", 0.0909, 0.7378, 0.9351], ["O", 0.8065, 0.8873, 0.8854], ["Ga", 0.2632, 0.2006, 0.3561], ["Ga", 0.5485, 0.169, 0.7568], ["Ga", 0.5958, 0.8909, 0.338], ["Ga", 0.6849, 0.0465, 0.5673], ["O", 0.7921, 0.4188, 0.5148], ["Ga", 0.2201, 0.4576, 0.2233], ["O", 0.8929, 0.1369, 0.9545], ["O", 0.2997, 0.4735, 0.7555], ["Ga", 0.507, 0.155, 0.2528], ["Ga", 0.513, 0.4048, 0.7703], ["Ga", 0.0679, 0.5909, 0.0179], ["O", 0.3615, 0.9459, 0.5909], ["Ga", 0.3333, 0.0645, 0.8387], ["O", 0.6436, 0.1436, 0.8875], ["O", 0.1792, 0.3331, 0.5926], ["O", 0.2188, 0.7448, 0.7364], ["O", 0.557, 0.952, 0.0404], ["O", 0.0608, 0.5205, 0.4597], ["O", 0.8706, 0.6056, 0.333], ["O", 0.5228, 0.7966, 0.8355], ["O", 0.8724, 0.2893, 0.7574], ["O", 0.9347, 0.9177, 0.0806], ["O", 0.917, 0.8011, 0.4882], ["O", 0.3165, 0.544, 0.5062], ["O", 0.9013, 0.1979, 0.248], ["O", 0.6479, 0.9287, 0.6654], ["Ga", 0.0556, 0.9469, 0.1755], ["O", 0.745, 0.824, 0.2732], ["La", 0.9787, 0.2808, 0.0829], ["Ga", 0.0888, 0.3677, 0.4653], ["La", 0.7781, 0.3053, 0.3542], ["O", 0.0331, 0.1291, 0.666], ["O", 0.3433, 0.1627, 0.2279], ["La", 0.5165, 0.6188, 0.5288], ["La", 0.6477, 0.4509, 0.0606], ["O", 0.4302, 0.2667, 0.8022], ["O", 0.0989, 0.0973, 0.2116], ["O", 0.3101, 0.911, 0.8867], ["O", 0.0628, 0.974, 0.8605], ["O", 0.6925, 0.6414, 0.4629], ["O", 0.5544, 0.135, 0.5992], ["O", 0.6392, 0.6148, 0.1863], ["O", 0.4654, 0.384, 0.5869], ["Ga", 0.2592, 0.0624, 0.5596], ["Ga", 0.8479, 0.8979, 0.3835], ["O", 0.3516, 0.186, 0.4862], ["O", 0.4257, 0.7513, 0.6391], ["La", 0.3245, 0.3477, 0.9697], ["O", 0.1892, 0.9503, 0.084], ["Ga", 0.9196, 0.9845, 0.9384], ["O", 0.4973, 0.4589, 0.9262], ["Ga", 0.0213, 0.9628, 0.7017], ["Ga", 0.2411, 0.1111, 0.1103], ["Ga", 0.139, 0.2312, 0.7139], ["Ga", 0.1386, 0.4723, 0.8181], ["O", 0.9312, 0.0333, 0.4347], ["O", 0.79, 0.3529, 0.9592], ["O", 0.1889, 0.7566, 0.4776], ["O", 0.9971, 0.4701, 0.932], ["Ga", 0.9159, 0.131, 0.5645], ["La", 0.3779, 0.6481, 0.8391], ["O", 0.5663, 0.2538, 0.3664], ["Ga", 0.4942, 0.2478, 0.5072], ["Ga", 0.1917, 0.6057, 0.4331], ["O", 0.0736, 0.4787, 0.1572]]}, "structure_after_r2scan": {"lattice_angstrom": [[11.56, -0.263, -0.179], [-0.263, 11.663, 0.092], [-0.179, 0.092, 11.816]], "sites_fractional": [["Ga", 0.7832, 0.2147, 0.8814], ["O", 0.0488, 0.5614, 0.7216], ["O", 0.7311, 0.72, 0.677], ["O", 0.5646, 0.2259, 0.1225], ["O", 0.9769, 0.2503, 0.4523], ["O", 0.1302, 0.9335, 0.5853], ["Ga", 0.0085, 0.13, 0.3413], ["Ga", 0.7301, 0.6625, 0.3093], ["O", 0.3621, 0.1325, 0.9865], ["Ga", 0.0673, 0.8556, 0.4557], ["O", 0.8652, 0.9859, 0.6557], ["O", 0.5239, 0.0156, 0.2874], ["Ga", 0.1609, 0.8816, 0.9485], ["La", 0.4272, 0.6495, 0.1973], ["La", 0.7863, 0.7642, 0.0494], ["O", 0.1443, 0.3146, 0.834], ["O", 0.6397, 0.3148, 0.7323], ["La", 0.8839, 0.6044, 0.5512], ["O", 0.7966, 0.5029, 0.7315], ["O", 0.5487, 0.5591, 0.7293], ["Ga", 0.075, 0.7085, 0.7745], ["Ga", 0.8752, 0.4321, 0.8451], ["O", 0.2448, 0.6003, 0.2849], ["O", 0.9662, 0.8003, 0.718], ["Ga", 0.4509, 0.8729, 0.9655], ["Ga", 0.4916, 0.8974, 0.7098], ["O", 0.4701, 0.0324, 0.7941], ["O", 0.0351, 0.8731, 0.3064], ["O", 0.4005, 0.7361, 0.0324], ["O", 0.7214, 0.6105, 0.9361], ["O", 0.3568, 0.4524, 0.1494], ["O", 0.2138, 0.5393, 0.9464], ["O", 0.1765, 0.2537, 0.0662], ["O", 0.941, 0.6423, 0.0857], ["Ga", 0.9337, 0.5406, 0.2073], ["Ga", 0.6948, 0.611, 0.7837], ["O", 0.7683, 0.1818, 0.5578], ["O", 0.1547, 0.0968, 0.4265], ["O", 0.6901, 0.9477, 0.4533], ["Ga", 0.3131, 0.4292, 0.6074], ["Ga", 0.7685, 0.3347, 0.6457], ["O", 0.1876, 0.3385, 0.3356], ["Ga", 0.2765, 0.8104, 0.6066], ["O", 0.5084, 0.7551, 0.3519], ["O", 0.8309, 0.4151, 0.1909], ["O", 0.2492, 0.1172, 0.7138], ["Ga", 0.5377, 0.1146, 0.0145], ["Ga", 0.7834, 0.8623, 0.7245], ["O", 0.0952, 0.7349, 0.9347], ["O", 0.806, 0.8826, 0.8811], ["Ga", 0.2567, 0.1956, 0.3539], ["Ga", 0.5446, 0.1734, 0.7573], ["Ga", 0.5911, 0.8907, 0.3347], ["Ga", 0.6704, 0.0481, 0.5692], ["O", 0.8085, 0.4109, 0.5185], ["Ga", 0.2212, 0.4539, 0.2235], ["O", 0.8921, 0.1332, 0.9585], ["O", 0.3017, 0.4757, 0.7534], ["Ga", 0.5041, 0.1629, 0.2557], ["Ga", 0.514, 0.4055, 0.7693], ["Ga", 0.073, 0.5864, 0.0144], ["O", 0.3602, 0.949, 0.5922], ["Ga", 0.3288, 0.069, 0.8409], ["O", 0.6369, 0.1529, 0.8941], ["O", 0.1817, 0.3322, 0.5888], ["O", 0.2246, 0.745, 0.7383], ["O", 0.5451, 0.9649, 0.0493], ["O", 0.064, 0.5156, 0.4545], ["O", 0.8798, 0.6129, 0.3265], ["O", 0.5174, 0.8086, 0.8436], ["O", 0.8694, 0.2879, 0.7634], ["O", 0.9399, 0.9128, 0.0749], ["O", 0.9188, 0.7973, 0.4863], ["O", 0.3221, 0.5508, 0.5083], ["O", 0.8918, 0.1948, 0.2488], ["O", 0.6437, 0.9404, 0.6804], ["Ga", 0.0569, 0.9493, 0.1775], ["O", 0.7409, 0.8275, 0.2817], ["La", 0.9771, 0.2772, 0.0904], ["Ga", 0.0904, 0.3636, 0.4614], ["La", 0.7791, 0.304, 0.3555], ["O", 0.0313, 0.1265, 0.664], ["O", 0.3399, 0.1613, 0.2312], ["La", 0.5237, 0.6329, 0.5334], ["La", 0.6553, 0.4489, 0.0584], ["O", 0.4284, 0.2682, 0.8011], ["O", 0.0893, 0.1046, 0.2078], ["O", 0.305, 0.917, 0.8946], ["O", 0.0617, 0.9743, 0.859], ["O", 0.695, 0.622, 0.4524], ["O", 0.5489, 0.14, 0.601], ["O", 0.6482, 0.6179, 0.1782], ["O", 0.4644, 0.3864, 0.5869], ["Ga", 0.2546, 0.0607, 0.5609], ["Ga", 0.8319, 0.8955, 0.4027], ["O", 0.3467, 0.184, 0.4841], ["O", 0.429, 0.7566, 0.6424], ["La", 0.3241, 0.3513, 0.9664], ["O", 0.1871, 0.9589, 0.0853], ["Ga", 0.921, 0.9842, 0.935], ["O", 0.5039, 0.456, 0.9257], ["Ga", 0.0215, 0.9561, 0.6995], ["Ga", 0.2396, 0.1175, 0.1077], ["Ga", 0.1419, 0.2306, 0.71], ["Ga", 0.1398, 0.4714, 0.8146], ["O", 0.9182, 0.031, 0.4301], ["O", 0.7941, 0.3521, 0.961], ["O", 0.1875, 0.7531, 0.4811], ["O", 0.0035, 0.4665, 0.9269], ["Ga", 0.9136, 0.123, 0.5607], ["La", 0.3841, 0.6489, 0.839], ["O", 0.5632, 0.2611, 0.371], ["Ga", 0.4895, 0.253, 0.5088], ["Ga", 0.197, 0.6063, 0.43], ["O", 0.0754, 0.4788, 0.1549]]}, "run_times": ["r²SCAN and HSE06 on the channel's crystal in our DFT code (4 atoms): 11 s on 16 vCPUs (Intel Xeon).", "melt, quench and vibrations of the glass with PET-MAD, 6 runs (115 atoms): 2,805 to 3,115 s each on 4 vCPUs (AMD EPYC).", "r²SCAN relaxation of the glass in our DFT code, 6 runs (115 atoms): 160 to 260 s each on 16 vCPUs (AMD EPYC, Intel Xeon).", "levels of the glass in our DFT code, once with HSE06 and twice with dielectric-dependent PBE0, 6 runs (115 atoms): 448 to 508 s each on 16 vCPUs (AMD EPYC).", "melt and quench of the insulator on the channel with PET-MAD, 10 runs (302 atoms): 1,049 to 3,264 s each on 16 vCPUs (AMD EPYC, Intel Xeon).", "r²SCAN relaxation of the stack in our DFT code, 10 runs (392 atoms): 477 to 1,492 s each on 16 vCPUs (AMD EPYC, Intel Xeon)."]}